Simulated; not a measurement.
{"formula": "SnV4Se8", "space_group": "C2/m", "property": "magnetic ground state among collinear orders", "method": {"name": "r²SCAN", "program": "dft", "known_error": "On metals of V to Ni other than oxides and halides in our tests, it told rightly whether a magnet has a net moment or is an antiferromagnet in 82 of 96, made strong magnets' net moments 14% too large on average, and gave moments to 13 of 22 that have no magnetic order. Its competing phases and elements may have used any of our builds. Put on one zero, their energies agreed within 0.13 meV per atom in nine of ten, but about one magnetic run in fifty ended in another state."}, "notes": ["The moments are spins alone, and a site's is that within a sphere whose radius is about 0.4 of its atom's shortest bond.", "A label such as V1 counts that element's sites, in the structure's order.", "The values with spin–orbit coupling rest on a further run, with no atom moved and the spins started along c. All the others leave it out.", "Plain r²SCAN's moments in the antiferromagnetic metals that we tested were about right where the measured ones are large, but 1 to 2 μB too high where those are about 2 μB or less. Plain r²SCAN also gives moments, small or large, to many metals that have no magnetic order.", "Without a U, r²SCAN can turn an insulating sulfide or selenide with moments into a metal, as r²SCAN did GaV₄S₈ in our tests, though most such metals had no gap in HSE06 either."], "caution": "Some of these results are doubtful; see the notes after them.", "values": {"magnetic_order": "antiferromagnetic", "kind_of_order_is_decided_in_this_method": true, "net_moment_μB_per_formula_unit": 0.0, "site_moments_μB": {"V1": [1.7, -1.7], "V2": [1.71, -1.71], "Se1": [0.12, -0.12], "Se2": [0.13, -0.13], "Se3": [0.11, -0.11]}, "with_spin_orbit": {"sizes_of_spin_moments_μB": {"V": 1.71}}, "without_it_on_the_same_k_points": {"sizes_of_spin_moments_μB": {"V": 1.7}}, "list_of_orders": [{"order": "the ground state's order (spins opposed in none of the V1–V1 pairs at 3.11 Å, none of the V2–V2 pairs at 3.71 Å and all at 6.29 Å)", "energy_meV_per_magnetic_atom": -9.6}, {"order": "parallel spins", "energy_meV_per_magnetic_atom": 0}, {"order": "spins opposed in none of the V1–V1 pairs at 3.11 Å, half of the V2–V2 pairs at 3.71 Å and none at 6.29 Å", "energy_meV_per_magnetic_atom": 25}, {"order": "spins opposed in all of the V1–V1 pairs at 3.11 Å, half of the V2–V2 pairs at 3.71 Å and none at 6.29 Å", "energy_meV_per_magnetic_atom": 137}]}, "structure": {"cell": {"a": 12.325, "b": 7.299, "c": 8.793, "beta": 131.34}, "sites": [["Sn", "2a", 0, 0, 0], ["V", "4h", 0, 0.2872, 0.5], ["V", "4i", 0.2869, 0, 0.5261], ["Se", "4i", 0.0085, 0, 0.3292], ["Se", "4i", 0.451, 0, 0.2399], ["Se", "8j", 0.2279, 0.2482, 0.2807]], "relaxed_in": "r²SCAN", "starting_structure": "a calculated one from the Alexandria database"}, "ground_state": {"method": "r²SCAN", "program": "dft", "energy_above_hull_meV_per_atom": 26}, "notes_on_the_results": {"notes": ["By their coarse meshes of k-points, the list's energies can be several meV off.", "Another structure of this formula, one built by analogy with a form of GeV₄Se₈, in space group F-43m, lies 19 meV per atom below the crystal.", "Spins are parallel out to 6.21 Å, and opposed in all of the V2–V2 pairs at 6.26 Å and in none of the V1–V2 pairs at 6.38 Å. The spins form alternating (001) layers, 6.6 Å apart.", "This is the lowest state found from 23 collinear starts. The list's distances and energies, per V, are from rougher runs with fewer k-points, on the structure relaxed from parallel spins. With the two compared states relaxed and with the full k-points, this state lies 9.5 meV per V below parallel spins. The list leaves out further states, from +27 up."]}}